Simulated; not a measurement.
{"formula": "PdAu8Sn2", "space_group": "Immm", "property": "orbital make-up of the electronic states", "method": {"name": "r²SCAN, with Löwdin's projections of the states", "program": "our DFT code", "known_error": "In our tests on 61 crystals, our DFT code and VASP agreed within 0.05 eV on a centre and 1 point on a share nine times in ten, but another choice of orbitals often changes a share by 10 to 60% of itself, and typically moves a centre by 0.1 eV, or by 0.3 for an early metal's d and 0.7 for a metal's p."}, "notes": ["Our DFT code projects the states on free atoms' orbitals, made orthogonal by Löwdin's method, and our own script averages over energy, so counts and shares are approximate.", "A shell's centre is the mean energy of the middle 80% of its filled states, over all its element's atoms, and its marks are the means around their 10% and 90% points. Its count includes its share of the bonds, so a formally empty shell has one too.", "Energies are from the Fermi level, and states are counted down to −12 eV, or −17 for Sn 5s and Sn 5p. A shell may have gaps between its marks, so its centre is a mean and needn't be a level. Weight in a distant band can pull a mark far out, and the centre too.", "Densities of states are of both spins, and are converged to about 5%, except beside narrow peaks and in dips. Those at the Fermi level are averaged over about 0.1 eV, so beside a steep edge they take in its tail.", "The rest of the states lies in shells that aren't named, such as most elements' outer s, or in no orbital, as between the atoms. Most metals' empty p shells aren't projected on, so their neighbours' counts and shares take in part of that weight.", "These states are calculated without spin–orbit coupling, which would split Au 5d and Sn 5p."], "values": {"filled_shells": {"Pd 4d": {"electrons_per_atom": 9.5, "centre_eV": -2.2, "lower_mark_eV": -5.0, "upper_mark_eV": -1.0}, "Au 5d": {"electrons_per_atom": 9.7, "centre_eV": -4.52, "lower_mark_eV": -6.3, "upper_mark_eV": -2.6}, "Sn 5s": {"electrons_per_atom": 1.7, "centre_eV": -7.18, "lower_mark_eV": -9.9, "upper_mark_eV": -1.2}, "Sn 5p": {"electrons_per_atom": 2.7, "centre_eV": -4.07, "lower_mark_eV": -7.2, "upper_mark_eV": -0.5}}, "states_at_the_fermi_level_per_eV_per_atom": 0.34, "mean_states_per_eV_per_atom_in_ranges_from_the_fermi_level": {"−1.5 to 0 eV": 0.49, "−0.3 to 0 eV": 0.37, "0 to 0.3 eV": 0.35, "0 to 1.5 eV": 0.31}, "shares_at_the_fermi_level_percent": {"Sn 5p": 26, "Au 5d": 23, "Pd 4d": 9, "Sn 5s": 6, "the rest": 37}, "states_at_the_fermi_level_per_eV_per_atom_of_its_element": {"Pd 4d": 0.34, "Au 5d": 0.11, "Sn 5s": 0.1, "Sn 5p": 0.48}}, "structure": {"cell": {"a": 4.154, "b": 8.473, "c": 11.908}, "sites": [["Pd", "2a", 0, 0, 0], ["Au", "4h", 0, 0.2601, 0.5], ["Au", "4j", 0.5, 0, 0.1741], ["Au", "8l", 0, 0.2501, 0.1597], ["Sn", "4i", 0, 0, 0.3478]], "relaxed_in": "r²SCAN", "starting_structure": "a calculated one from the Alexandria database"}, "ground_state": {"method": "r²SCAN", "program": "our DFT code", "energy_above_hull_meV_per_atom": 76, "magnetic_order": "none"}, "notes_on_the_results": {"notes": ["Within 1.5 eV of the Fermi level the density of states, per eV and atom and averaged over about 0.1 eV, is highest (0.77) at −1.35 eV. Within 1.5 eV of the Fermi level it is lowest (0.28) at +0.55 eV."]}, "run_times": {"this_property": ["Our DFT code, r²SCAN single point with density of states (11 atoms, 10×10×10 k-mesh, 18×18×18 k-mesh for the density of states): 98 s on 16 vCPUs (AMD EPYC)."]}}